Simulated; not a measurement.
{"formula": "HfZr2InN", "space_group": "P4/mmm", "property": "optical response and colour of a metal", "method": {"name": "r²SCAN", "program": "dft", "known_error": "In our tests on 21 metals, its reflectance near 633 nm missed the measured one by 4 percentage points in the median, but by 19 to 28 in copper, TiN and AuAl₂, and in an earlier test by 38 in VN."}, "notes": ["The spectrum is that of independent particles, without local fields or spin–orbit coupling. The free electrons' damping isn't calculated, but taken as 0.1 eV. The transitions between bands are smeared by 0.1 eV, and their lifetimes, which would smooth peaks and dips, are left out.", "A reflectance is a flat surface's at normal incidence, and the colour is that of its mirror reflection in daylight. They and ε are means over polarisations. The film is free-standing and has that mean ε, and the sunlight is AM1.5G. The sphere is far smaller than the wavelength, and a value for a range is a mean over photon energy. The dip is the lowest clear local minimum from 390 to 750 nm, and its place is only rough.", "The lowest plasmon is taken as the first energy at which ε₁ rises through zero with an ε₂ under 2, or under 5 if that zero is sharp. The strongest peak of energy loss can lie far higher. Over 8 eV ε₁ often grazes zero, so the plasmon can be many eV wide, and another zero could have counted. Its energy hasn't been tested against measurement."], "values": {"unscreened_plasma_energy_of_free_electrons_eV": 1.97, "least_unscreened_plasma_energy_over_polarisations_eV": 1.61, "polarisation_of_plasmon_and_onset": "across c", "lowest_plasmon_eV": 15.91, "interband_onset_eV": null, "reflectance_percent": {"450 nm": 58, "550 nm": 52, "633 nm": 44, "650 nm": 43}, "permittivity_at_633_nm": {"ε1": 13, "ε2": 16}, "dip_in_reflectance": {"wavelength_nm": 680, "reflectance_percent": 43}, "interband_ε2": {"0.5 eV": 69, "0.75 eV": 38, "1 eV": 27, "1.25 eV": 21, "1.5 eV": 18, "2 eV": 17, "3 eV": 18, "5 eV": 8.4}, "colour_CIELAB": {"L*": 77, "a*": -4, "b*": -7, "C*": 8}, "sunlight_absorbed_by_an_opaque_piece_percent": 47, "daylight_through_a_10_nm_film_percent": 19, "width_of_hyperbolic_range_eV": 0.0, "absorption_of_a_small_sphere_in_water_um2_per_um3": {"400 to 700 nm": 10, "700 to 1350 nm": 6.0}, "mean_interband_ε2_from_800_to_2500_nm": 31}, "structure": {"cell": {"a": 4.601, "c": 4.292}, "sites": [["Hf", "1a", 0, 0, 0], ["Zr", "2e", 0, 0.5, 0.5], ["In", "1c", 0.5, 0.5, 0], ["N", "1b", 0, 0, 0.5]], "relaxed_in": "r²SCAN", "starting_structure": "a calculated one from the Alexandria database"}, "ground_state": {"method": "r²SCAN", "program": "dft", "energy_above_hull_meV_per_atom": 100, "magnetic_order": "none"}, "notes_on_the_results": {"notes": ["The free electrons' plasma energy is 1.97 eV (2.1 across c and 1.6 along c). The plasmon is given for light polarised across c, where the crystal conducts best. That polarisation's ε₁ first rises through zero at 0.21 eV, but with an ε₂ of 151 that is too damped to count as a plasmon. The lowest zero that is sharp, or has little loss, is the plasmon at 15.91 eV.", "Up to 8 eV, the mean ε₂ of the transitions between bands has a local peak of 27 at 2.5 eV. For light polarised across c, the ε₂ of the transitions between bands is already over 1 at 0.3 eV, the lowest energy that is looked at, so no onset is given. A clear window, in which it stays under 1 just above the plasmon, is looked for only where the plasmon lies under 5 eV.", "At 633 nm, by axis, ε is 11 + 13i across c and 16 + 23i along c. Depending on the polarisation, it reflects 41% across c and 51% along c, a contrast of 10 points.", "Between 0.5 and 5 eV, a small sphere of it in water absorbs with its most prominent peak at 1.67 eV, where its cross-section for each volume is 8.2 μm² per μm³ and ε is 4.5 + 13i for the polarisation that absorbs most. By 5 eV that cross-section has risen further, to 55. The sphere's plasmon needs ε₁ near −3.5 and a small ε₂.", "From 0.46 eV to 1.21 eV, ε₁ is negative for one polarisation and positive for another, and that is the widest of several such stretches. But to count as hyperbolic it has to be larger in size than ε₂ in both, and no such range is 0.05 eV wide. Within that stretch it comes nearest at 0.69 eV, where ε is −10 + 49i across c and 7.0 + 34i along c."]}, "run_times": {"this_property": ["r²SCAN single point with independent-particle optics (5 atoms, 640 k-points, 320-point k-mesh for the optics, 78 bands, k·p interpolation between the k-points): 30 s on 4 vCPUs (AMD EPYC)."]}}